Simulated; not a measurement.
{"material": "TaSi₂ on BP(110)", "family": "semiconductors under one contact", "design": {"semiconductor": "BP", "face": "(110)", "contact": "TaSi2"}, "name": "TaSi₂ on BP(110)", "semiconductor": "BP", "semiconductor_face": "(110)", "contact": "TaSi2", "contact_structure": "CrSi₂ type", "contact_space_group": "P6_222", "spin": "none, so any magnetic order is left out", "terminating_element": null, "segregated_element": null, "method": "Periodic cells of alternating semiconductor and contact, each with two interfaces and its own orientation of the contact, which takes the strain. The learned potential PET-MAD chose each cell's endings and arrangement. Our DFT code then relaxed all but the semiconductor's middle in r²SCAN (PAW, 480 eV). A barrier joins r²SCAN's Fermi level to the bulk's HSE06 band edges through the electrostatic potential in that middle, with spin–orbit coupling in the valence edge. It and the interface energy are means of the cell's two interfaces. The interface energy is against the bulk semiconductor and the strained contact, whose strain energy is the learned potential's, at the chemical potentials given, which are in the middle of any range that is left free, and against the pure element for any added atoms. That with no reservoir has each cell at the potentials that favour it least, of those that the two crystals allow. A relaxation has settled once its forces are under 0.12 eV/Å and the next step promises under 0.03 eV, or once they are under 0.35 eV/Å and two steps have gained under 0.03 eV.", "check_against_measurements": {"summary": "The calculated electron barriers were compared with 84 published values, for cleanly laid metals and a few silicides on 16 semiconductors, and their difference between two semiconductors under one contact was 0.42 eV off (root mean square), or 0.38 eV without two partly finished cases. Diamond, SiC, GaN and ZnO were then set aside, as their barriers had been 0.6 to 1.2 eV off in separate checks of changing the contact, and on the other eleven it was 0.30 eV off, against 0.58 eV for predicting none, with barriers that were 0.16 eV too low on average, and nearly 0.4 eV on ZnS, ZnTe and CdTe. The difference between two contacts on one III–V crystal was worse than predicting none, and so was that between two nitrides or other such compounds on Si or Ge. On Ge, counting a later comparison, six of the seven contacts that were calculated under 0.35 eV measure 0.49 to 0.60. The ordered alloys, InAs, GaSb, AlSb, AlP, BP, BAs, BeTe, CdSe, the polar faces of CdS, compound contacts on any of these but Si and Ge, hole barriers, interface energies and the effect of changing the face are unchecked.", "properties": {"electron barrier": {"bar": "missed, with an error in a change of 0.42 eV, against a bar of 0.40 and 1.50 for predicting no change, once two partly finished cases are counted", "least_change_taken_as_resolved": "0.45 eV"}}, "failed": {"a barrier's change between two contacts on one III–V crystal": "an error in a change of 0.22 eV, against a bar of 0.40 and 0.17 for predicting no change", "a barrier's change between two nitrides or other such compounds on Si or Ge": "an error in a change of 0.36 eV, against a bar of 0.40 and 0.26 for predicting no change"}}, "notes": ["every interface is clean and at 0 K; the search lets the outer 3 to 4 Å of each crystal mix, which for a reactive metal can take up most or all of the contact, as that may be only 11 Å thick", "the search is short and can miss the lowest arrangement, and the barriers have no image lowering or band bending", "the k-mesh is shifted to leave out the zone's centre, so states at a band's very edge aren't sampled; a negative barrier means that the Fermi level lies in the band, and its size is rough", "VASP supplied the band edges' small steps from the k-mesh to the true extrema, and the spin–orbit shift"], "electron_barrier_eV": 1.36, "hole_barrier_eV": 0.59, "hse06_band_gap_eV": 1.95, "interface_energy_J_per_m2": 2.25, "interface_energy_with_no_reservoir_J_per_m2": 2.47, "values_are": "means over the cells", "cells_without_a_result": 0, "barrier_standard_error_eV": 0.08, "barrier_standard_error_is": "from the 0.14 eV by which such a contact's cells usually scatter", "chemical_potentials_against_the_elements_eV": {"B": -0.48, "P": -0.48, "Ta": -0.69, "Si": -0.35}, "cells": [{"contact_face": "(10-11)", "contact_strains_percent": [1.4, -3.3], "area_angstrom2": 72.6, "formula": "B58P60Si45Ta24", "electron_barrier_eV": 1.23, "hole_barrier_eV": 0.72, "interface_energy_J_per_m2": 2.2, "rough_electron_barriers_at_the_semiconductors_upper_and_lower_faces_from_the_field_in_its_middle_eV": [1.13, 1.33], "k_mesh": [4, 4, 1], "largest_force_eV_per_angstrom": 0.086, "relaxation_settled": true, "thickest_mixed_layer_angstrom": 0.0, "contact_atoms": 69, "contact_atoms_over_3.6_angstrom_from_the_semiconductors": 43, "structure_from_the_learned_potential": {"lattice_angstrom": [[-6.409, 4.532, 0.0], [-3.205, -9.064, 0.0], [2.223, 3.44, 33.075]], "species": ["Si", "Si", "Si", "Si", "Si", "Si", "Si", "Si", "Ta", "Ta", "Ta", "Ta", "Ta", "Si", "Ta", "Si", "Si", "Si", "P", "P", "B", "B", "B", "P", "P", "B", "P", "B", "P", "B", "B", "P", "P", "B", "B", "P", "P", "B", "B", "P", "B", "P", "B", "P", "B", "P", "B", "P", "B", "P", "B", "P", "B", "P", "B", "P", "B", "P", "B", "P", "B", "P", "B", "P", "B", "P", "B", "P", "B", "P", "B", "P", "B", "P", "B", "P", "B", "P", "B", "P", "B", "P", "B", "P", "B", "P", "B", "P", "B", "P", "B", "P", "B", "P", "B", "P", "B", "P", "B", "P", "B", "P", "B", "P", "B", "P", "B", "P", "B", "P", "B", "P", "B", "P", "B", "P", "B", "P", "B", "P", "P", "B", "B", "P", "P", "B", "B", "P", "B", "P", "B", "P", "P", "B", "P", "P", "Si", "Si", "Si", "Si", "Ta", "Si", "Ta", "Ta", "Ta", "Ta", "Si", "Si", "Ta", "Si", "Si", "Si", "Si", "Si", "Si", "Si", "Si", "Si", "Si", "Ta", "Ta", "Ta", "Ta", "Ta", "Ta", "Si", "Si", "Si", "Si", "Si", "Si", "Si", "Si", "Si", "Si", "Si", "Si", "Ta", "Ta", "Ta", "Ta", "Ta", "Ta", "Si", "Si", "Si", "Si"], "cartesian_positions_angstrom": [[-4.189, -3.492, -12.991], [-2.582, 1.051, -12.983], [-1.795, -4.208, -12.967], [-3.399, -8.719, -12.964], [-5.749, 0.736, -12.304], [-7.39, -3.781, -12.281], [-1.683, -1.85, -11.891], [-3.314, -6.314, -11.796], [-4.041, -1.049, -11.775], [-5.732, -5.6, -11.675], [-7.224, -1.284, -11.218], [-5.669, 3.238, -11.216], [-3.153, -3.81, -10.67], [-5.534, -3.098, -10.649], [-1.603, 0.585, -10.662], [-4.016, 1.413, -10.642], [-8.714, -3.346, -10.287], [-7.126, 1.149, -10.289], [-3.138, -1.181, -8.955], [-6.338, -5.621, -8.92], [-4.746, 2.314, -8.894], [-4.769, -6.782, -8.851], [-4.783, -2.326, -8.81], [-6.385, -1.162, -8.812], [-6.496, 3.36, -8.801], [-8.065, -2.171, -8.77], [-3.243, -5.548, -8.754], [-1.624, -2.418, -8.709], [-4.807, 1.143, -7.288], [-6.385, -4.489, -7.267], [-3.196, 0.0, -7.274], [-4.807, -7.915, -7.26], [-8.004, -3.392, -7.233], [-6.404, 0.007, -7.212], [-3.206, -9.042, -7.216], [-4.779, -3.386, -7.179], [-1.622, -3.45, -7.123], [-3.221, -4.536, -7.111], [-4.805, -2.253, -5.596], [-6.406, -5.657, -5.648], [-4.801, 2.262, -5.64], [-6.4, -1.133, -5.608], [-1.597, -2.257, -5.588], [-3.216, -5.69, -5.575], [-4.817, -6.812, -5.615], [-3.204, -1.118, -5.634], [-8.007, -2.271, -5.61], [-6.402, 3.405, -5.616], [-3.205, 0.0, -4.006], [-4.807, -3.399, -4.006], [-6.409, -4.532, -4.006], [-4.807, 1.133, -4.006], [0.0, 0.0, -4.006], [-1.602, -3.399, -4.006], [-3.205, -4.532, -4.006], [-1.602, 1.133, -4.006], [-6.409, 0.0, -4.006], [-8.012, -3.399, -4.006], [-4.807, -6.798, -2.403], [-3.205, -1.133, -2.403], [-4.807, -2.266, -2.403], [-6.409, -5.665, -2.403], [-8.012, -2.266, -2.403], [-6.409, 3.399, -2.403], [-1.602, -2.266, -2.403], [-3.205, -5.665, -2.403], [-4.807, 2.266, -2.403], [-6.409, -1.133, -2.403], [-3.205, -4.532, -0.801], [-1.602, 1.133, -0.801], [-3.205, 0.0, -0.801], [-4.807, -3.399, -0.801], [-6.409, 0.0, -0.801], [-8.012, -3.399, -0.801], [0.0, 0.0, -0.801], [-1.602, -3.399, -0.801], [-6.409, -4.532, -0.801], [-4.807, 1.133, -0.801], [-1.602, -2.266, 0.801], [-3.205, -5.665, 0.801], [-4.807, -6.798, 0.801], [-3.205, -1.133, 0.801], [-4.807, 2.266, 0.801], [-6.409, -1.133, 0.801], [-8.012, -2.266, 0.801], [-6.409, 3.399, 0.801], [-4.807, -2.266, 0.801], [-6.409, -5.665, 0.801], [0.0, 0.0, 2.403], [-1.602, -3.399, 2.403], [-3.205, -4.532, 2.403], [-1.602, 1.133, 2.403], [-6.409, -4.532, 2.403], [-4.807, 1.133, 2.403], [-6.409, 0.0, 2.403], [-8.012, -3.399, 2.403], [-3.205, 0.0, 2.403], [-4.807, -3.399, 2.403], [-8.012, -2.266, 4.006], [-6.409, 3.399, 4.006], [-1.602, -2.266, 4.006], [-3.205, -5.665, 4.006], [-4.807, -2.266, 4.006], [-6.409, -5.665, 4.006], [-4.807, 2.266, 4.006], [-6.409, -1.133, 4.006], [-4.807, -6.798, 4.006], [-3.205, -1.133, 4.006], [-6.4, 0.024, 5.61], [-8.011, -3.419, 5.594], [-0.013, -0.004, 5.625], [-1.596, -3.385, 5.623], [-3.212, -0.004, 5.629], [-4.806, -3.412, 5.585], [-6.404, -4.547, 5.607], [-4.81, 1.149, 5.649], [-3.206, -4.519, 5.567], [-1.615, 1.116, 5.613], [-8.014, -2.199, 7.108], [-3.241, -5.671, 7.129], [-6.37, -1.159, 7.165], [-4.818, -2.32, 7.183], [-4.817, -6.832, 7.2], [-3.221, -1.172, 7.231], [-6.41, -5.669, 7.237], [-4.831, 2.314, 7.254], [-1.587, -2.275, 7.269], [-6.41, 3.448, 7.29], [-3.326, -4.576, 8.688], [-7.924, -3.17, 8.797], [-6.422, -4.554, 8.819], [-1.745, -3.491, 8.834], [-4.855, -3.392, 8.846], [-9.47, -4.47, 8.897], [-4.643, -7.811, 8.997], [-4.876, 1.533, 9.1], [-6.354, -0.297, 9.302], [-3.34, -0.122, 9.315], [-3.543, -6.014, 10.09], [-7.906, -4.618, 10.447], [-6.198, -6.431, 10.795], [-2.165, -2.53, 10.807], [-4.654, -1.829, 10.898], [-7.748, -2.078, 11.307], [-6.084, 2.563, 11.364], [-2.118, -0.108, 11.955], [-6.086, -3.904, 11.96], [-4.548, 0.634, 11.997], [-3.651, -4.498, 12.065], [-7.556, 0.442, 12.423], [-9.236, -4.03, 12.462], [-5.082, -6.621, 13.065], [-5.971, -1.306, 13.095], [-7.522, -5.83, 13.092], [-3.548, -2.013, 13.18], [-2.701, -6.143, 13.726], [-1.115, -1.583, 13.767], [-5.028, -4.245, 14.277], [-3.427, 0.322, 14.23], [-5.852, 1.13, 14.283], [-7.435, -3.413, 14.277], [-2.567, -3.664, 14.869], [-4.181, -8.196, 14.876], [-4.891, -1.676, 15.459], [-6.486, -6.225, 15.432], [-7.357, -0.992, 15.473], [-5.744, 3.544, 15.48], [-2.411, -1.18, 16.011], [-4.008, -5.726, 16.006], [-7.155, 1.586, 16.604], [-8.747, -2.953, 16.592], [-4.764, 0.858, 16.622], [-6.357, -3.67, 16.621], [-3.949, -3.225, 17.272], [-2.354, 1.297, 17.268], [-6.245, -1.313, 17.745], [-4.632, 3.213, 17.736], [-0.641, -0.511, 17.782], [-2.252, -5.04, 17.786], [-3.8, -0.757, 18.393], [-5.392, -5.291, 18.378], [-6.117, 1.214, 18.948], [-7.696, -3.321, 18.951], [-2.181, -2.62, 19.01], [-3.773, -7.159, 18.973], [-3.621, 1.722, 19.512], [-5.211, -2.805, 19.502]]}, "structure_relaxed_in_r2scan": {"lattice_angstrom": [[-6.409, 4.532, 0.0], [-3.205, -9.064, 0.0], [2.218, 3.401, 33.124]], "species": ["Si", "Si", "Si", "Si", "Si", "Si", "Si", "Si", "Ta", "Ta", "Ta", "Ta", "Ta", "Si", "Ta", "Si", "Si", "Si", "P", "P", "B", "B", "B", "P", "P", "B", "P", "B", "P", "B", "B", "P", "P", "B", "B", "P", "P", "B", "B", "P", "B", "P", "B", "P", "B", "P", "B", "P", "B", "P", "B", "P", "B", "P", "B", "P", "B", "P", "B", "P", "B", "P", "B", "P", "B", "P", "B", "P", "B", "P", "B", "P", "B", "P", "B", "P", "B", "P", "B", "P", "B", "P", "B", "P", "B", "P", "B", "P", "B", "P", "B", "P", "B", "P", "B", "P", "B", "P", "B", "P", "B", "P", "B", "P", "B", "P", "B", "P", "B", "P", "B", "P", "B", "P", "B", "P", "B", "P", "B", "P", "P", "B", "B", "P", "P", "B", "B", "P", "B", "P", "B", "P", "P", "B", "P", "P", "Si", "Si", "Si", "Si", "Ta", "Si", "Ta", "Ta", "Ta", "Ta", "Si", "Si", "Ta", "Si", "Si", "Si", "Si", "Si", "Si", "Si", "Si", "Si", "Si", "Ta", "Ta", "Ta", "Ta", "Ta", "Ta", "Si", "Si", "Si", "Si", "Si", "Si", "Si", "Si", "Si", "Si", "Si", "Si", "Ta", "Ta", "Ta", "Ta", "Ta", "Ta", "Si", "Si", "Si", "Si"], "cartesian_positions_angstrom": [[-4.186, -3.42, -13.004], [-2.585, 1.102, -13.003], [-1.823, -4.18, -12.976], [-3.428, -8.683, -13.0], [-5.769, 0.781, -12.34], [-7.432, -3.744, -12.291], [-1.723, -1.826, -11.91], [-3.362, -6.262, -11.78], [-4.071, -0.984, -11.821], [-5.775, -5.528, -11.729], [-7.264, -1.24, -11.221], [-5.726, 3.3, -11.262], [-3.194, -3.783, -10.627], [-5.538, -3.021, -10.719], [-1.634, 0.592, -10.659], [-4.007, 1.503, -10.689], [-8.748, -3.294, -10.306], [-7.159, 1.189, -10.316], [-3.118, -1.167, -8.932], [-6.323, -5.633, -8.917], [-4.752, 2.331, -8.892], [-4.768, -6.812, -8.821], [-4.763, -2.334, -8.824], [-6.36, -1.172, -8.81], [-6.517, 3.361, -8.814], [-8.054, -2.155, -8.774], [-3.246, -5.558, -8.736], [-1.624, -2.421, -8.7], [-4.804, 1.144, -7.287], [-6.389, -4.5, -7.273], [-3.194, -0.01, -7.261], [-4.808, -7.92, -7.23], [-8.004, -3.393, -7.24], [-6.396, -0.002, -7.21], [-3.213, -9.051, -7.222], [-4.78, -3.389, -7.18], [-1.617, -3.457, -7.119], [-3.222, -4.538, -7.1], [-4.804, -2.257, -5.596], [-6.407, -5.655, -5.643], [-4.797, 2.263, -5.641], [-6.399, -1.14, -5.608], [-1.595, -2.258, -5.589], [-3.216, -5.691, -5.569], [-4.818, -6.809, -5.604], [-3.205, -1.125, -5.626], [-8.01, -2.273, -5.614], [-6.398, 3.398, -5.62], [-3.205, 0.0, -4.006], [-4.807, -3.399, -4.006], [-6.409, -4.532, -4.006], [-4.807, 1.133, -4.006], [0.0, 0.0, -4.006], [-1.602, -3.399, -4.006], [-3.205, -4.532, -4.006], [-1.602, 1.133, -4.006], [-6.409, 0.0, -4.006], [-8.012, -3.399, -4.006], [-4.807, -6.798, -2.403], [-3.205, -1.133, -2.403], [-4.807, -2.266, -2.403], [-6.409, -5.665, -2.403], [-8.012, -2.266, -2.403], [-6.409, 3.399, -2.403], [-1.602, -2.266, -2.403], [-3.205, -5.665, -2.403], [-4.807, 2.266, -2.403], [-6.409, -1.133, -2.403], [-3.205, -4.532, -0.801], [-1.602, 1.133, -0.801], [-3.205, 0.0, -0.801], [-4.807, -3.399, -0.801], [-6.409, 0.0, -0.801], [-8.012, -3.399, -0.801], [0.0, 0.0, -0.801], [-1.602, -3.399, -0.801], [-6.409, -4.532, -0.801], [-4.807, 1.133, -0.801], [-1.602, -2.266, 0.801], [-3.205, -5.665, 0.801], [-4.807, -6.798, 0.801], [-3.205, -1.133, 0.801], [-4.807, 2.266, 0.801], [-6.409, -1.133, 0.801], [-8.012, -2.266, 0.801], [-6.409, 3.399, 0.801], [-4.807, -2.266, 0.801], [-6.409, -5.665, 0.801], [0.0, 0.0, 2.403], [-1.602, -3.399, 2.403], [-3.205, -4.532, 2.403], [-1.602, 1.133, 2.403], [-6.409, -4.532, 2.403], [-4.807, 1.133, 2.403], [-6.409, 0.0, 2.403], [-8.012, -3.399, 2.403], [-3.205, 0.0, 2.403], [-4.807, -3.399, 2.403], [-8.012, -2.266, 4.006], [-6.409, 3.399, 4.006], [-1.602, -2.266, 4.006], [-3.205, -5.665, 4.006], [-4.807, -2.266, 4.006], [-6.409, -5.665, 4.006], [-4.807, 2.266, 4.006], [-6.409, -1.133, 4.006], [-4.807, -6.798, 4.006], [-3.205, -1.133, 4.006], [-6.399, 0.026, 5.611], [-8.006, -3.414, 5.601], [-0.011, -0.004, 5.631], [-1.596, -3.385, 5.624], [-3.208, -0.006, 5.63], [-4.802, -3.408, 5.582], [-6.398, -4.544, 5.606], [-4.805, 1.147, 5.646], [-3.201, -4.517, 5.558], [-1.613, 1.116, 5.61], [-8.003, -2.192, 7.124], [-3.234, -5.666, 7.11], [-6.358, -1.148, 7.171], [-4.812, -2.314, 7.182], [-4.811, -6.823, 7.188], [-3.219, -1.156, 7.24], [-6.408, -5.662, 7.227], [-4.819, 2.317, 7.244], [-1.589, -2.282, 7.28], [-6.408, 3.435, 7.286], [-3.335, -4.592, 8.677], [-7.946, -3.217, 8.78], [-6.424, -4.554, 8.812], [-1.744, -3.529, 8.837], [-4.848, -3.4, 8.826], [-9.48, -4.497, 8.904], [-4.618, -7.8, 8.966], [-4.894, 1.583, 9.085], [-6.294, -0.274, 9.318], [-3.411, -0.115, 9.349], [-3.593, -6.035, 10.086], [-7.878, -4.598, 10.467], [-6.239, -6.468, 10.774], [-2.142, -2.509, 10.808], [-4.644, -1.85, 10.886], [-7.785, -2.089, 11.346], [-6.067, 2.583, 11.341], [-2.114, -0.075, 11.913], [-6.086, -3.905, 11.959], [-4.608, 0.59, 11.987], [-3.632, -4.487, 12.045], [-7.57, 0.464, 12.478], [-9.261, -4.029, 12.457], [-5.095, -6.607, 13.064], [-5.97, -1.316, 13.074], [-7.534, -5.827, 13.074], [-3.537, -1.968, 13.176], [-2.728, -6.15, 13.729], [-1.12, -1.559, 13.768], [-5.034, -4.228, 14.267], [-3.425, 0.346, 14.217], [-5.86, 1.131, 14.309], [-7.446, -3.417, 14.272], [-2.573, -3.654, 14.864], [-4.186, -8.181, 14.908], [-4.908, -1.663, 15.457], [-6.503, -6.217, 15.433], [-7.379, -1.003, 15.49], [-5.765, 3.542, 15.499], [-2.425, -1.172, 15.993], [-4.019, -5.705, 16.002], [-7.171, 1.594, 16.617], [-8.762, -2.939, 16.608], [-4.778, 0.865, 16.636], [-6.373, -3.669, 16.625], [-3.967, -3.208, 17.278], [-2.369, 1.318, 17.276], [-6.258, -1.301, 17.759], [-4.654, 3.214, 17.758], [-0.672, -0.513, 17.816], [-2.281, -5.043, 17.804], [-3.803, -0.737, 18.409], [-5.397, -5.276, 18.389], [-6.132, 1.231, 18.977], [-7.722, -3.31, 18.984], [-2.199, -2.63, 19.037], [-3.789, -7.147, 19.002], [-3.631, 1.723, 19.52], [-5.218, -2.794, 19.498]]}}, {"contact_face": "(10-11)", "contact_strains_percent": [1.4, -3.3], "area_angstrom2": 72.6, "formula": "B65P65Si42Ta24", "electron_barrier_eV": 1.44, "hole_barrier_eV": 0.5, "interface_energy_J_per_m2": 2.29, "k_mesh": [4, 4, 1], "largest_force_eV_per_angstrom": 0.052, "relaxation_settled": true, "thickest_mixed_layer_angstrom": 0.0, "contact_atoms": 66, "contact_atoms_over_3.6_angstrom_from_the_semiconductors": 43, "structure_from_the_learned_potential": {"lattice_angstrom": [[-6.409, 4.532, 0.0], [-3.205, -9.064, 0.0], [2.785, 1.469, 34.357]], "species": ["Si", "Si", "Si", "Si", "Si", "Si", "Si", "Ta", "Si", "Ta", "Ta", "Ta", "Ta", "Ta", "Si", "Si", "Si", "Si", "P", "P", "P", "P", "B", "B", "P", "B", "B", "B", "B", "P", "B", "P", "B", "P", "P", "B", "B", "P", "B", "P", "B", "P", "B", "P", "B", "P", "B", "P", "B", "P", "B", "P", "B", "P", "B", "P", "B", "P", "B", "P", "B", "P", "B", "P", "B", "P", "B", "P", "B", "P", "B", "P", "B", "P", "B", "P", "B", "P", "B", "P", "B", "P", "B", "P", "B", "P", "B", "P", "B", "P", "B", "P", "B", "P", "B", "P", "B", "P", "B", "P", "B", "P", "B", "P", "B", "P", "B", "P", "B", "P", "B", "P", "B", "P", "B", "P", "B", "P", "P", "P", "B", "B", "B", "P", "P", "B", "B", "P", "B", "P", "B", "P", "P", "B", "B", "B", "P", "P", "P", "B", "B", "P", "B", "B", "P", "B", "P", "P", "Ta", "Ta", "Si", "Si", "Ta", "Ta", "Si", "Ta", "Ta", "Si", "Si", "Si", "Si", "Si", "Si", "Si", "Si", "Si", "Si", "Si", "Ta", "Ta", "Ta", "Ta", "Ta", "Ta", "Si", "Si", "Si", "Si", "Si", "Si", "Si", "Si", "Si", "Si", "Si", "Si", "Ta", "Ta", "Ta", "Ta", "Ta", "Ta", "Si", "Si", "Si", "Si"], "cartesian_positions_angstrom": [[-3.745, -2.675, -13.131], [-6.207, -1.983, -13.133], [-5.376, -7.193, -13.121], [-4.598, 2.602, -13.126], [-7.064, 2.142, -12.398], [-8.646, -2.388, -12.378], [-4.653, 0.217, -12.013], [-2.342, -0.592, -11.889], [-6.257, -4.376, -11.86], [-3.793, -5.021, -11.732], [-7.046, -0.376, -11.379], [-8.846, -4.898, -11.384], [-4.802, -2.213, -10.855], [-3.244, 2.269, -10.831], [-4.158, -7.705, -10.652], [-2.276, -3.077, -10.613], [-5.652, 1.641, -10.422], [-7.391, -2.94, -10.395], [-3.248, -5.64, -8.954], [-3.183, -1.085, -8.938], [-6.363, 3.439, -8.904], [-6.433, -1.049, -8.85], [-1.619, -2.248, -8.831], [-4.784, -6.856, -8.79], [-6.376, -5.708, -8.714], [-8.018, -2.176, -8.694], [-4.772, 2.237, -8.696], [-4.824, -2.218, -8.668], [-3.207, -4.517, -7.27], [-1.607, -3.382, -7.248], [-3.215, 0.011, -7.238], [-1.592, 1.096, -7.225], [-3.192, -9.063, -7.219], [-8.026, -3.379, -7.197], [-4.793, -3.383, -7.19], [-6.407, -4.486, -7.193], [-6.397, 0.053, -7.202], [-4.796, 1.121, -7.166], [-4.806, -2.261, -5.587], [-6.401, -5.663, -5.604], [-4.797, 2.27, -5.593], [-6.413, -1.128, -5.619], [-1.602, -2.272, -5.618], [-3.204, -5.658, -5.642], [-4.801, -6.806, -5.622], [-3.201, -1.138, -5.629], [-8.015, -2.263, -5.595], [-6.406, 3.392, -5.621], [-3.205, 0.0, -4.006], [-4.807, -3.399, -4.006], [-6.409, -4.532, -4.006], [-4.807, 1.133, -4.006], [0.0, 0.0, -4.006], [-1.602, -3.399, -4.006], [-3.205, -4.532, -4.006], [-1.602, 1.133, -4.006], [-6.409, 0.0, -4.006], [-8.012, -3.399, -4.006], [-4.807, -6.798, -2.403], [-3.205, -1.133, -2.403], [-4.807, -2.266, -2.403], [-6.409, -5.665, -2.403], [-8.012, -2.266, -2.403], [-6.409, 3.399, -2.403], [-1.602, -2.266, -2.403], [-3.205, -5.665, -2.403], [-4.807, 2.266, -2.403], [-6.409, -1.133, -2.403], [-3.205, -4.532, -0.801], [-1.602, 1.133, -0.801], [-3.205, 0.0, -0.801], [-4.807, -3.399, -0.801], [-6.409, 0.0, -0.801], [-8.012, -3.399, -0.801], [0.0, 0.0, -0.801], [-1.602, -3.399, -0.801], [-6.409, -4.532, -0.801], [-4.807, 1.133, -0.801], [-1.602, -2.266, 0.801], [-3.205, -5.665, 0.801], [-4.807, -6.798, 0.801], [-3.205, -1.133, 0.801], [-4.807, 2.266, 0.801], [-6.409, -1.133, 0.801], [-8.012, -2.266, 0.801], [-6.409, 3.399, 0.801], [-4.807, -2.266, 0.801], [-6.409, -5.665, 0.801], [0.0, 0.0, 2.403], [-1.602, -3.399, 2.403], [-3.205, -4.532, 2.403], [-1.602, 1.133, 2.403], [-6.409, -4.532, 2.403], [-4.807, 1.133, 2.403], [-6.409, 0.0, 2.403], [-8.012, -3.399, 2.403], [-3.205, 0.0, 2.403], [-4.807, -3.399, 2.403], [-8.012, -2.266, 4.006], [-6.409, 3.399, 4.006], [-1.602, -2.266, 4.006], [-3.205, -5.665, 4.006], [-4.807, -2.266, 4.006], [-6.409, -5.665, 4.006], [-4.807, 2.266, 4.006], [-6.409, -1.133, 4.006], [-4.807, -6.798, 4.006], [-3.205, -1.133, 4.006], [-6.412, -0.003, 5.598], [-8.017, -3.4, 5.626], [-0.004, -0.001, 5.616], [-1.603, -3.403, 5.611], [-3.207, -0.002, 5.605], [-4.811, -3.402, 5.62], [-6.41, -4.533, 5.613], [-4.808, 1.132, 5.606], [-3.207, -4.535, 5.619], [-1.603, 1.135, 5.614], [-6.418, -1.134, 7.198], [-3.215, -1.149, 7.2], [-4.8, 2.269, 7.201], [-1.61, -2.264, 7.208], [-4.805, -6.804, 7.222], [-6.409, 3.392, 7.225], [-6.409, -5.657, 7.225], [-4.82, -2.276, 7.228], [-8.02, -2.265, 7.235], [-3.207, -5.659, 7.244], [-6.407, 0.022, 8.76], [-4.784, 1.111, 8.779], [-3.213, -0.028, 8.778], [-1.626, 1.093, 8.813], [-1.604, -3.374, 8.826], [-6.416, -4.541, 8.842], [-6.409, 4.509, 8.845], [-3.221, -4.49, 8.847], [-8.027, -3.403, 8.882], [-4.82, -3.379, 8.883], [-6.406, -1.105, 10.345], [-4.845, -6.855, 10.392], [-8.022, -2.191, 10.45], [-3.258, -5.667, 10.453], [-4.752, 2.081, 10.458], [-1.64, -2.219, 10.454], [-3.269, -1.014, 10.48], [-4.82, -2.263, 10.499], [-6.438, -5.669, 10.505], [-6.312, 3.308, 10.524], [-7.984, -4.037, 12.052], [-6.246, 0.726, 12.056], [-4.023, -7.756, 12.056], [-2.352, -3.276, 12.073], [-3.298, 0.786, 12.434], [-4.833, -3.773, 12.541], [-6.396, -1.836, 13.016], [-2.49, -5.737, 13.027], [-0.851, -1.155, 13.108], [-4.825, 2.676, 13.244], [-3.379, -1.653, 13.579], [-4.995, -6.223, 13.648], [-5.02, 0.051, 14.242], [-6.628, -4.458, 14.247], [-7.42, 0.806, 14.3], [-9.027, -3.731, 14.321], [-1.845, 0.35, 14.913], [-3.425, -4.193, 14.907], [-5.953, 2.973, 15.419], [-7.526, -1.57, 15.35], [-5.11, -2.378, 15.411], [-3.523, 2.156, 15.457], [-2.0, -2.119, 16.024], [-3.582, -6.64, 16.012], [-6.076, 0.43, 16.606], [-7.678, -4.098, 16.604], [-3.616, -0.251, 16.637], [-5.217, -4.782, 16.636], [-2.14, -4.601, 17.145], [-0.548, -0.052, 17.155], [-3.811, -2.833, 17.761], [-5.416, -7.354, 17.753], [-6.201, -2.102, 17.766], [-4.612, 2.422, 17.785], [-7.02, 1.968, 18.436], [-8.61, -2.541, 18.417], [-4.719, 0.066, 18.891], [-6.327, -4.458, 18.89], [-3.911, -5.271, 18.92], [-2.302, -0.745, 18.93], [-7.164, -0.494, 19.55], [-8.774, -5.022, 19.527], [-4.862, -2.468, 20.108], [-3.274, 2.073, 20.106], [-2.384, -3.166, 20.185], [-3.989, -7.678, 20.12], [-7.367, -2.978, 20.666], [-5.746, 1.541, 20.676]]}, "structure_relaxed_in_r2scan": {"lattice_angstrom": [[-6.409, 4.532, 0.0], [-3.205, -9.064, 0.0], [2.856, 1.5, 34.383]], "species": ["Si", "Si", "Si", "Si", "Si", "Si", "Si", "Ta", "Si", "Ta", "Ta", "Ta", "Ta", "Ta", "Si", "Si", "Si", "Si", "P", "P", "P", "P", "B", "B", "P", "B", "B", "B", "B", "P", "B", "P", "B", "P", "P", "B", "B", "P", "B", "P", "B", "P", "B", "P", "B", "P", "B", "P", "B", "P", "B", "P", "B", "P", "B", "P", "B", "P", "B", "P", "B", "P", "B", "P", "B", "P", "B", "P", "B", "P", "B", "P", "B", "P", "B", "P", "B", "P", "B", "P", "B", "P", "B", "P", "B", "P", "B", "P", "B", "P", "B", "P", "B", "P", "B", "P", "B", "P", "B", "P", "B", "P", "B", "P", "B", "P", "B", "P", "B", "P", "B", "P", "B", "P", "B", "P", "B", "P", "P", "P", "B", "B", "B", "P", "P", "B", "B", "P", "B", "P", "B", "P", "P", "B", "B", "B", "P", "P", "P", "B", "B", "P", "B", "B", "P", "B", "P", "P", "Ta", "Ta", "Si", "Si", "Ta", "Ta", "Si", "Ta", "Ta", "Si", "Si", "Si", "Si", "Si", "Si", "Si", "Si", "Si", "Si", "Si", "Ta", "Ta", "Ta", "Ta", "Ta", "Ta", "Si", "Si", "Si", "Si", "Si", "Si", "Si", "Si", "Si", "Si", "Si", "Si", "Ta", "Ta", "Ta", "Ta", "Ta", "Ta", "Si", "Si", "Si", "Si"], "cartesian_positions_angstrom": [[-3.8, -2.715, -13.131], [-6.2, -2.007, -13.118], [-5.408, -7.242, -13.118], [-4.601, 2.581, -13.119], [-7.074, 2.139, -12.41], [-8.629, -2.41, -12.359], [-4.675, 0.229, -11.991], [-2.363, -0.626, -11.878], [-6.247, -4.396, -11.832], [-3.797, -5.09, -11.749], [-7.064, -0.412, -11.373], [-8.825, -4.924, -11.386], [-4.8, -2.195, -10.823], [-3.258, 2.236, -10.806], [-4.159, -7.729, -10.665], [-2.307, -3.108, -10.625], [-5.711, 1.637, -10.4], [-7.38, -2.978, -10.362], [-3.241, -5.656, -8.955], [-3.186, -1.091, -8.903], [-6.374, 3.432, -8.887], [-6.415, -1.054, -8.818], [-1.63, -2.24, -8.828], [-4.789, -6.848, -8.811], [-6.387, -5.668, -8.726], [-8.005, -2.173, -8.682], [-4.783, 2.251, -8.696], [-4.827, -2.247, -8.663], [-3.202, -4.524, -7.276], [-1.601, -3.38, -7.245], [-3.225, 0.008, -7.228], [-1.607, 1.103, -7.23], [-3.208, -9.063, -7.216], [-8.025, -3.382, -7.189], [-4.795, -3.394, -7.178], [-6.409, -4.493, -7.177], [-6.392, 0.057, -7.197], [-4.792, 1.128, -7.16], [-4.805, -2.267, -5.586], [-6.404, -5.666, -5.599], [-4.8, 2.274, -5.588], [-6.41, -1.131, -5.618], [-1.606, -2.27, -5.617], [-3.203, -5.662, -5.642], [-4.805, -6.804, -5.623], [-3.205, -1.14, -5.622], [-8.015, -2.265, -5.592], [-6.409, 3.392, -5.618], [-3.205, 0.0, -4.006], [-4.807, -3.399, -4.006], [-6.409, -4.532, -4.006], [-4.807, 1.133, -4.006], [0.0, 0.0, -4.006], [-1.602, -3.399, -4.006], [-3.205, -4.532, -4.006], [-1.602, 1.133, -4.006], [-6.409, 0.0, -4.006], [-8.012, -3.399, -4.006], [-4.807, -6.798, -2.403], [-3.205, -1.133, -2.403], [-4.807, -2.266, -2.403], [-6.409, -5.665, -2.403], [-8.012, -2.266, -2.403], [-6.409, 3.399, -2.403], [-1.602, -2.266, -2.403], [-3.205, -5.665, -2.403], [-4.807, 2.266, -2.403], [-6.409, -1.133, -2.403], [-3.205, -4.532, -0.801], [-1.602, 1.133, -0.801], [-3.205, 0.0, -0.801], [-4.807, -3.399, -0.801], [-6.409, 0.0, -0.801], [-8.012, -3.399, -0.801], [0.0, 0.0, -0.801], [-1.602, -3.399, -0.801], [-6.409, -4.532, -0.801], [-4.807, 1.133, -0.801], [-1.602, -2.266, 0.801], [-3.205, -5.665, 0.801], [-4.807, -6.798, 0.801], [-3.205, -1.133, 0.801], [-4.807, 2.266, 0.801], [-6.409, -1.133, 0.801], [-8.012, -2.266, 0.801], [-6.409, 3.399, 0.801], [-4.807, -2.266, 0.801], [-6.409, -5.665, 0.801], [0.0, 0.0, 2.403], [-1.602, -3.399, 2.403], [-3.205, -4.532, 2.403], [-1.602, 1.133, 2.403], [-6.409, -4.532, 2.403], [-4.807, 1.133, 2.403], [-6.409, 0.0, 2.403], [-8.012, -3.399, 2.403], [-3.205, 0.0, 2.403], [-4.807, -3.399, 2.403], [-8.012, -2.266, 4.006], [-6.409, 3.399, 4.006], [-1.602, -2.266, 4.006], [-3.205, -5.665, 4.006], [-4.807, -2.266, 4.006], [-6.409, -5.665, 4.006], [-4.807, 2.266, 4.006], [-6.409, -1.133, 4.006], [-4.807, -6.798, 4.006], [-3.205, -1.133, 4.006], [-6.415, -0.001, 5.59], [-8.015, -3.4, 5.629], [-0.003, 0.002, 5.616], [-1.603, -3.402, 5.609], [-3.21, -0.0, 5.604], [-4.813, -3.4, 5.615], [-6.408, -4.534, 5.611], [-4.81, 1.133, 5.6], [-3.207, -4.532, 5.618], [-1.604, 1.136, 5.611], [-6.422, -1.128, 7.185], [-3.217, -1.151, 7.193], [-4.801, 2.272, 7.196], [-1.611, -2.261, 7.207], [-4.804, -6.802, 7.222], [-6.408, 3.393, 7.22], [-6.41, -5.66, 7.217], [-4.828, -2.271, 7.221], [-8.021, -2.257, 7.248], [-3.209, -5.654, 7.243], [-6.413, 0.031, 8.741], [-4.786, 1.11, 8.76], [-3.216, -0.027, 8.767], [-1.627, 1.096, 8.812], [-1.607, -3.36, 8.829], [-6.422, -4.548, 8.836], [-6.407, 4.504, 8.845], [-3.229, -4.477, 8.84], [-8.029, -3.409, 8.897], [-4.83, -3.374, 8.867], [-6.412, -1.092, 10.322], [-4.849, -6.848, 10.389], [-8.041, -2.137, 10.459], [-3.282, -5.658, 10.414], [-4.742, 2.053, 10.456], [-1.638, -2.199, 10.46], [-3.274, -1.008, 10.467], [-4.82, -2.267, 10.497], [-6.435, -5.656, 10.489], [-6.284, 3.313, 10.51], [-8.023, -4.025, 12.004], [-6.215, 0.728, 12.048], [-4.055, -7.775, 12.066], [-2.321, -3.277, 12.08], [-3.323, 0.811, 12.4], [-4.805, -3.784, 12.534], [-6.348, -1.827, 13.008], [-2.487, -5.769, 12.984], [-0.848, -1.169, 13.088], [-4.792, 2.704, 13.255], [-3.373, -1.62, 13.574], [-5.001, -6.214, 13.646], [-5.025, 0.051, 14.23], [-6.624, -4.442, 14.217], [-7.41, 0.801, 14.292], [-9.015, -3.755, 14.305], [-1.811, 0.334, 14.934], [-3.396, -4.206, 14.89], [-5.94, 2.957, 15.416], [-7.512, -1.577, 15.34], [-5.087, -2.377, 15.408], [-3.505, 2.16, 15.484], [-1.988, -2.127, 16.039], [-3.57, -6.657, 16.02], [-6.057, 0.435, 16.611], [-7.656, -4.106, 16.603], [-3.59, -0.252, 16.66], [-5.186, -4.78, 16.648], [-2.123, -4.608, 17.148], [-0.526, -0.073, 17.156], [-3.782, -2.839, 17.774], [-5.388, -7.369, 17.778], [-6.176, -2.11, 17.777], [-4.583, 2.415, 17.806], [-6.992, 1.963, 18.451], [-8.586, -2.555, 18.425], [-4.696, 0.054, 18.928], [-6.301, -4.461, 18.912], [-3.866, -5.256, 18.95], [-2.268, -0.742, 18.951], [-7.149, -0.508, 19.547], [-8.753, -5.028, 19.542], [-4.825, -2.472, 20.146], [-3.238, 2.062, 20.154], [-2.342, -3.157, 20.221], [-3.95, -7.675, 20.168], [-7.332, -2.979, 20.681], [-5.728, 1.539, 20.676]]}}, {"contact_face": "(10-10)", "contact_strains_percent": [-2.2, -5.2], "area_angstrom2": 58.1, "formula": "B64P64Si36Ta20", "electron_barrier_eV": 1.4, "hole_barrier_eV": 0.55, "interface_energy_J_per_m2": 2.27, "k_mesh": [4, 4, 1], "largest_force_eV_per_angstrom": 0.064, "relaxation_settled": true, "thickest_mixed_layer_angstrom": 0.0, "contact_atoms": 56, "contact_atoms_over_3.6_angstrom_from_the_semiconductors": 40, "structure_from_the_learned_potential": {"lattice_angstrom": [[6.409, 4.532, 0.0], [-6.409, 4.532, 0.0], [-2.695, -0.003, 39.701]], "species": ["Si", "Si", "Ta", "Ta", "Ta", "Ta", "Si", "Si", "Si", "Si", "Si", "Si", "Ta", "Ta", "B", "B", "P", "P", "P", "P", "B", "B", "P", "P", "B", "B", "P", "P", "B", "B", "B", "B", "P", "P", "B", "B", "P", "P", "P", "P", "B", "B", "P", "P", "B", "B", "B", "P", "B", "P", "B", "P", "B", "P", "B", "P", "B", "P", "B", "P", "B", "P", "B", "P", "B", "P", "B", "P", "B", "P", "B", "P", "B", "P", "B", "P", "B", "P", "B", "P", "B", "P", "B", "P", "B", "P", "B", "P", "B", "P", "B", "P", "B", "P", "B", "P", "B", "P", "B", "P", "B", "P", "B", "P", "B", "P", "B", "P", "B", "P", "B", "B", "P", "P", "B", "B", "P", "P", "P", "P", "B", "B", "P", "P", "B", "B", "B", "B", "P", "P", "B", "B", "P", "P", "B", "B", "P", "P", "P", "P", "B", "B", "Ta", "Ta", "Si", "Si", "Si", "Si", "Si", "Si", "Ta", "Ta", "Ta", "Ta", "Si", "Si", "Si", "Si", "Si", "Si", "Ta", "Ta", "Si", "Si", "Si", "Si", "Si", "Si", "Ta", "Ta", "Ta", "Ta", "Si", "Si", "Si", "Si", "Si", "Si", "Ta", "Ta", "Si", "Si", "Si", "Si"], "cartesian_positions_angstrom": [[0.551, 0.843, -16.428], [0.551, 5.375, -16.428], [-1.627, 4.233, -15.721], [4.782, 4.233, -15.721], [2.723, 1.965, -15.688], [2.723, 6.497, -15.688], [0.553, 3.127, -14.932], [0.553, 7.659, -14.932], [-1.671, 6.419, -14.178], [-1.671, 1.887, -14.178], [-3.664, 4.256, -14.143], [2.745, 4.256, -14.143], [0.527, 0.869, -13.66], [0.527, 5.401, -13.66], [-1.552, 6.844, -12.1], [-1.552, 2.312, -12.101], [-3.238, 3.357, -12.053], [3.171, 3.357, -12.053], [0.051, 7.997, -12.014], [0.051, 3.465, -12.014], [1.577, 6.779, -11.975], [1.577, 2.247, -11.975], [-1.592, 1.144, -10.489], [-1.591, 5.674, -10.489], [-3.199, 4.538, -10.459], [3.211, 4.537, -10.458], [1.607, 1.133, -10.414], [1.609, 5.665, -10.414], [0.01, 4.547, -10.373], [0.008, 0.014, -10.374], [-1.599, 2.266, -8.847], [-1.598, 6.798, -8.848], [-3.194, 3.408, -8.839], [3.216, 3.407, -8.838], [1.615, 2.273, -8.808], [1.616, 6.804, -8.809], [0.003, 3.401, -8.808], [0.004, 7.933, -8.808], [-1.599, 1.136, -7.23], [-1.599, 5.667, -7.232], [-3.198, 4.535, -7.222], [3.212, 4.534, -7.222], [1.609, 5.667, -7.214], [1.608, 1.135, -7.213], [0.002, 0.001, -7.207], [0.003, 4.533, -7.207], [1.605, 6.799, -5.608], [0.001, 3.4, -5.608], [-1.6, 6.797, -5.618], [-3.202, 3.401, -5.616], [-1.601, 2.266, -5.616], [3.209, 3.401, -5.615], [1.606, 2.268, -5.608], [0.001, 7.932, -5.608], [-3.205, 4.532, -4.006], [1.602, 5.665, -4.006], [0.0, 0.0, -4.006], [-1.602, 5.665, -4.006], [0.0, 4.532, -4.006], [-1.602, 1.133, -4.006], [3.205, 4.532, -4.006], [1.602, 1.133, -4.006], [-1.602, 6.798, -2.403], [-3.205, 3.399, -2.403], [1.602, 2.266, -2.403], [0.0, 7.931, -2.403], [1.602, 6.798, -2.403], [0.0, 3.399, -2.403], [-1.602, 2.266, -2.403], [3.205, 3.399, -2.403], [-6.409, 4.532, -0.801], [-1.602, 5.665, -0.801], [3.205, 4.532, -0.801], [1.602, 1.133, -0.801], [-3.205, 4.532, -0.801], [1.602, 5.665, -0.801], [0.0, 4.532, -0.801], [-1.602, 1.133, -0.801], [1.602, 2.266, 0.801], [0.0, 7.931, 0.801], [-1.602, 2.266, 0.801], [3.205, 3.399, 0.801], [-1.602, 6.798, 0.801], [-3.205, 3.399, 0.801], [1.602, 6.798, 0.801], [0.0, 3.399, 0.801], [3.205, 4.532, 2.403], [1.602, 1.133, 2.403], [0.0, 4.532, 2.403], [-1.602, 1.133, 2.403], [0.0, 0.0, 2.403], [-1.602, 5.665, 2.403], [-3.205, 4.532, 2.403], [1.602, 5.665, 2.403], [-1.602, 2.266, 4.006], [3.205, 3.399, 4.006], [1.602, 6.798, 4.006], [0.0, 3.399, 4.006], [1.602, 2.266, 4.006], [0.0, 7.931, 4.006], [-1.602, 6.798, 4.006], [-3.205, 3.399, 4.006], [-0.001, 4.53, 5.618], [-1.604, 1.132, 5.608], [-3.209, 4.532, 5.608], [1.599, 5.665, 5.615], [3.201, 4.53, 5.609], [1.598, 1.133, 5.615], [-0.002, -0.003, 5.618], [-1.604, 5.663, 5.608], [-1.605, 2.262, 7.208], [-1.605, 6.794, 7.207], [-3.21, 3.397, 7.213], [3.198, 3.396, 7.214], [1.595, 2.264, 7.222], [1.596, 6.796, 7.222], [-0.003, 7.928, 7.231], [-0.004, 3.397, 7.231], [4.804, 5.658, 8.808], [-1.606, 5.659, 8.807], [-3.217, 4.532, 8.808], [3.192, 4.532, 8.808], [1.592, 1.134, 8.838], [1.592, 5.665, 8.838], [-0.003, -0.007, 8.848], [-0.004, 4.525, 8.848], [-1.612, 2.272, 10.371], [-1.612, 6.804, 10.371], [3.198, 3.389, 10.413], [-3.211, 3.39, 10.413], [1.595, 2.26, 10.458], [1.596, 6.793, 10.458], [-0.01, 7.931, 10.489], [-0.011, 3.399, 10.489], [3.226, 4.502, 11.975], [-3.183, 4.502, 11.975], [-1.658, 1.187, 12.013], [-1.658, 5.719, 12.013], [1.633, 5.611, 12.052], [-4.776, 5.612, 12.052], [-0.054, 0.036, 12.099], [-0.054, 4.568, 12.1], [4.28, 3.125, 13.66], [-2.129, 3.125, 13.66], [2.061, 6.516, 14.139], [2.061, 1.984, 14.139], [0.069, 8.683, 14.184], [0.068, 4.151, 14.184], [-2.156, 5.384, 14.924], [4.254, 5.384, 14.924], [-4.326, 4.227, 15.689], [2.084, 4.227, 15.689], [0.021, 6.49, 15.718], [0.021, 1.958, 15.718], [4.256, 3.104, 16.428], [-2.153, 3.104, 16.428], [-0.028, 4.189, 17.11], [-0.028, 8.721, 17.11], [2.137, 6.535, 17.105], [2.137, 2.003, 17.105], [4.257, 5.368, 17.771], [-2.152, 5.368, 17.771], [-0.006, 6.542, 18.411], [-0.006, 2.01, 18.411], [2.117, 4.188, 18.407], [-4.292, 4.188, 18.407], [-2.149, 3.101, 19.096], [4.26, 3.101, 19.096], [0.009, 8.763, 19.848], [0.009, 4.231, 19.848], [2.101, 6.5, 19.851], [2.101, 1.968, 19.851], [4.26, 5.369, 20.605], [-2.149, 5.369, 20.605], [-0.01, 6.452, 21.292], [-0.01, 1.92, 21.292], [-4.29, 4.281, 21.286], [2.119, 4.281, 21.286], [-2.149, 3.103, 21.929], [4.26, 3.103, 21.929], [-0.025, 8.799, 22.593], [-0.025, 4.267, 22.593], [2.134, 6.46, 22.588], [2.134, 1.928, 22.588]]}, "structure_relaxed_in_r2scan": {"lattice_angstrom": [[6.409, 4.532, 0.0], [-6.409, 4.532, 0.0], [-2.729, 0.039, 39.75]], "species": ["Si", "Si", "Ta", "Ta", "Ta", "Ta", "Si", "Si", "Si", "Si", "Si", "Si", "Ta", "Ta", "B", "B", "P", "P", "P", "P", "B", "B", "P", "P", "B", "B", "P", "P", "B", "B", "B", "B", "P", "P", "B", "B", "P", "P", "P", "P", "B", "B", "P", "P", "B", "B", "B", "P", "B", "P", "B", "P", "B", "P", "B", "P", "B", "P", "B", "P", "B", "P", "B", "P", "B", "P", "B", "P", "B", "P", "B", "P", "B", "P", "B", "P", "B", "P", "B", "P", "B", "P", "B", "P", "B", "P", "B", "P", "B", "P", "B", "P", "B", "P", "B", "P", "B", "P", "B", "P", "B", "P", "B", "P", "B", "P", "B", "P", "B", "P", "B", "B", "P", "P", "B", "B", "P", "P", "P", "P", "B", "B", "P", "P", "B", "B", "B", "B", "P", "P", "B", "B", "P", "P", "B", "B", "P", "P", "P", "P", "B", "B", "Ta", "Ta", "Si", "Si", "Si", "Si", "Si", "Si", "Ta", "Ta", "Ta", "Ta", "Si", "Si", "Si", "Si", "Si", "Si", "Ta", "Ta", "Si", "Si", "Si", "Si", "Si", "Si", "Ta", "Ta", "Ta", "Ta", "Si", "Si", "Si", "Si", "Si", "Si", "Ta", "Ta", "Si", "Si", "Si", "Si"], "cartesian_positions_angstrom": [[0.573, 0.745, -16.448], [0.573, 5.277, -16.448], [-1.598, 4.131, -15.719], [4.811, 4.131, -15.718], [2.74, 1.866, -15.688], [2.74, 6.398, -15.688], [0.593, 3.061, -14.938], [0.593, 7.592, -14.938], [-1.59, 6.319, -14.141], [-1.59, 1.787, -14.141], [-3.624, 4.218, -14.136], [2.785, 4.218, -14.136], [0.623, 0.805, -13.627], [0.623, 5.337, -13.627], [-1.57, 6.852, -12.094], [-1.57, 2.32, -12.094], [-3.255, 3.356, -12.022], [3.154, 3.356, -12.021], [0.027, 7.99, -11.985], [0.027, 3.458, -11.985], [1.567, 6.773, -11.989], [1.567, 2.241, -11.989], [-1.607, 1.15, -10.477], [-1.608, 5.682, -10.477], [-3.214, 4.548, -10.45], [3.195, 4.549, -10.449], [1.593, 1.136, -10.403], [1.593, 5.668, -10.403], [-0.011, 4.562, -10.367], [-0.01, 0.03, -10.367], [-1.612, 2.272, -8.842], [-1.612, 6.806, -8.843], [-3.205, 3.411, -8.831], [3.203, 3.41, -8.831], [1.6, 2.282, -8.807], [1.602, 6.814, -8.807], [-0.012, 3.407, -8.802], [-0.011, 7.938, -8.802], [-1.606, 1.139, -7.226], [-1.607, 5.672, -7.228], [-3.206, 4.539, -7.219], [3.202, 4.54, -7.22], [1.601, 5.673, -7.212], [1.602, 1.141, -7.211], [-0.003, 0.006, -7.205], [-0.004, 4.537, -7.204], [1.6, 6.803, -5.607], [-0.002, 3.404, -5.606], [-1.604, 6.802, -5.614], [-3.206, 3.402, -5.614], [-1.604, 2.27, -5.614], [3.204, 3.403, -5.615], [1.601, 2.271, -5.607], [-0.003, 7.936, -5.607], [-3.205, 4.532, -4.006], [1.602, 5.665, -4.006], [0.0, 0.0, -4.006], [-1.602, 5.665, -4.006], [0.0, 4.532, -4.006], [-1.602, 1.133, -4.006], [3.205, 4.532, -4.006], [1.602, 1.133, -4.006], [-1.602, 6.798, -2.403], [-3.205, 3.399, -2.403], [1.602, 2.266, -2.403], [0.0, 7.931, -2.403], [1.602, 6.798, -2.403], [0.0, 3.399, -2.403], [-1.602, 2.266, -2.403], [3.205, 3.399, -2.403], [-6.409, 4.532, -0.801], [-1.602, 5.665, -0.801], [3.205, 4.532, -0.801], [1.602, 1.133, -0.801], [-3.205, 4.532, -0.801], [1.602, 5.665, -0.801], [0.0, 4.532, -0.801], [-1.602, 1.133, -0.801], [1.602, 2.266, 0.801], [0.0, 7.931, 0.801], [-1.602, 2.266, 0.801], [3.205, 3.399, 0.801], [-1.602, 6.798, 0.801], [-3.205, 3.399, 0.801], [1.602, 6.798, 0.801], [0.0, 3.399, 0.801], [3.205, 4.532, 2.403], [1.602, 1.133, 2.403], [0.0, 4.532, 2.403], [-1.602, 1.133, 2.403], [0.0, 0.0, 2.403], [-1.602, 5.665, 2.403], [-3.205, 4.532, 2.403], [1.602, 5.665, 2.403], [-1.602, 2.266, 4.006], [3.205, 3.399, 4.006], [1.602, 6.798, 4.006], [0.0, 3.399, 4.006], [1.602, 2.266, 4.006], [0.0, 7.931, 4.006], [-1.602, 6.798, 4.006], [-3.205, 3.399, 4.006], [0.001, 4.536, 5.615], [-1.6, 1.139, 5.605], [-3.203, 4.538, 5.607], [1.602, 5.668, 5.613], [3.205, 4.538, 5.608], [1.604, 1.138, 5.614], [0.002, 0.006, 5.614], [-1.599, 5.672, 5.606], [-1.601, 2.275, 7.203], [-1.597, 6.808, 7.203], [-3.205, 3.411, 7.211], [3.206, 3.41, 7.213], [1.604, 2.279, 7.217], [1.604, 6.809, 7.217], [0.005, 7.942, 7.227], [0.002, 3.408, 7.228], [4.818, 5.678, 8.8], [-1.592, 5.68, 8.801], [-3.202, 4.554, 8.807], [3.205, 4.555, 8.807], [1.604, 1.152, 8.828], [1.6, 5.682, 8.828], [0.009, 0.014, 8.843], [0.005, 4.544, 8.844], [-1.595, 2.304, 10.364], [-1.592, 6.837, 10.366], [3.213, 3.41, 10.402], [-3.197, 3.412, 10.403], [1.61, 2.293, 10.447], [1.612, 6.823, 10.447], [0.005, 7.957, 10.477], [0.001, 3.423, 10.478], [3.237, 4.518, 11.988], [-3.173, 4.519, 11.989], [-1.632, 1.204, 11.985], [-1.632, 5.736, 11.986], [1.652, 5.633, 12.019], [-4.758, 5.634, 12.018], [-0.034, 0.066, 12.094], [-0.034, 4.598, 12.094], [4.2, 3.097, 13.624], [-2.209, 3.097, 13.624], [2.034, 6.514, 14.126], [2.034, 1.982, 14.126], [-0.002, 8.617, 14.147], [-0.002, 4.085, 14.146], [-2.179, 5.356, 14.936], [4.23, 5.356, 14.936], [-4.324, 4.163, 15.684], [2.085, 4.163, 15.684], [0.013, 6.429, 15.716], [0.012, 1.897, 15.716], [4.252, 3.044, 16.445], [-2.158, 3.044, 16.445], [-0.025, 4.117, 17.123], [-0.025, 8.649, 17.123], [2.124, 6.491, 17.115], [2.124, 1.959, 17.115], [4.25, 5.308, 17.775], [-2.16, 5.308, 17.775], [-0.003, 6.482, 18.415], [-0.003, 1.95, 18.415], [2.098, 4.134, 18.413], [-4.312, 4.134, 18.413], [-2.157, 3.044, 19.128], [4.252, 3.044, 19.128], [0.007, 8.708, 19.873], [0.007, 4.176, 19.873], [2.091, 6.442, 19.875], [2.091, 1.91, 19.875], [4.256, 5.313, 20.62], [-2.154, 5.313, 20.62], [-0.0, 6.403, 21.335], [-0.0, 1.871, 21.335], [-4.309, 4.219, 21.334], [2.1, 4.219, 21.334], [-2.152, 3.047, 21.973], [4.257, 3.047, 21.973], [-0.027, 8.763, 22.632], [-0.027, 4.231, 22.632], [2.122, 6.388, 22.625], [2.122, 1.856, 22.625]]}}], "notes_on_the_results": {"notes": ["the search could add or remove atoms at the chemical potentials given, as if from a reservoir, and the interface energy includes what that gained; had the two crystals been their only source, with pure elements left over, the same cells would give 2.47 J/m², or less if those elements reacted in turn"]}, "run_times": ["structure search with the learned potential PET-MAD, 3 runs (184 to 196 atoms): 926 to 1,310 s each on 16 vCPUs (AMD EPYC, Intel Xeon).", "r²SCAN relaxation in our DFT code, 3 runs (184 to 196 atoms): 110 to 240 s each on 16 vCPUs (AMD EPYC, Intel Xeon).", "r²SCAN single point in our DFT code (187 atoms): 606 s on 16 vCPUs (AMD EPYC).", "r²SCAN single point in our DFT code, 2 runs (184 to 196 atoms): 142 to 163 s each on 16 vCPUs (AMD EPYC, Intel Xeon)."]}